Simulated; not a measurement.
{"formula": "Ti4Rh3Cu4", "space_group": "Immm", "property": "electric field gradients and quadrupole couplings", "method": {"name": "r²SCAN", "program": "dft", "known_error": "In our tests on 74 crystals, none a known magnet or with a U, 83 quadrupole couplings lay typically 10% from the measured ones, but small ones can be far off, and in four salts with nearly degenerate d orbitals Fe's Mössbauer splittings were mostly 1.6 to 3 times too large."}, "notes": ["The gradients are those of the magnetic state, whose order, uneven filling of the orbitals or slight distortion can give a site a gradient or an asymmetry that the structure's symmetry forbids. An NQR line leaves out the hyperfine field of that order, which would split it."], "caution": "Some of these results are doubtful; see the notes after them.", "values": {"sites": null}, "structure": {"cell": {"a": 2.941, "b": 3.417, "c": 30.14}, "sites": [["Ti", "4i", 0, 0, 0.182], ["Ti", "4i", 0, 0, 0.4504], ["Rh", "2a", 0, 0, 0], ["Rh", "4i", 0, 0, 0.3608], ["Cu", "4i", 0, 0, 0.0925], ["Cu", "4i", 0, 0, 0.2694]], "relaxed_in": "r²SCAN", "starting_structure": "a calculated one from the Alexandria database"}, "ground_state": {"method": "r²SCAN", "program": "dft", "energy_above_hull_meV_per_atom": 25, "magnetic_order": "antiferromagnetic"}, "notes_on_the_results": {"notes": ["The gradients are for atoms at rest. Vzz is the tensor's principal value of largest size, in 10²¹ V/m², and η its asymmetry. C_Q is the size of eQVzz/h, for ⁶³Cu, which has spin 3/2 and Q = −220 mb (Stone, IAEA, INDC(NDS)-0833, 2021). A site's number counts its element's sites in the structure's order. None is given as a value, since a gradient at Cu didn't settle.", "At Cu1, Vzz = +0.91 along b and η = 0.66, so ⁶³Cu has C_Q = 4.86 MHz and its NQR line at 2.60 MHz.", "The gradient at Cu2 didn't settle, since its Vzz of about −0.14 changes by 0.05 on a coarser mesh of k-points.", "By Löwdin's projections, Cu1's d orbitals hold 9.66 electrons, and dxy + dx²−y² − (dxz + dyz)/2 − dz² is +0.01, with z along the axis of Vzz. These counts move charge from anions to cations, so they compare only between sites with like neighbours, and to about 0.03 electron. A positive imbalance makes Vzz more positive, but uneven p orbitals, which aren't counted, often outweigh it.", "Vzz at other sites: Ti1 −1.31 (with η = 0.82, so of unsure sign), Ti2 +0.59 (with η = 0.90, so of unsure sign), Rh1 −4.17 (with η = 0.96, so of unsure sign), Rh2 −9.12.", "At another element's site that isn't called unsure, a coarser mesh of k-points may change the gradient by up to a quarter, or by 0.04 × 10²¹ V/m² where it is small.", "The remaining notes are on the crystal's structure and ground state.", "Only some starts reach its moments, and DFT often gives such a metal moments that the real one lacks, so this one's may not be real."]}, "run_times": {"this_property": ["r²SCAN single point with electric field gradients, 2 runs (22 atoms, spin-polarised): 80 s (320 k-points) and 3.4 min (784 k-points) on 16 vCPUs (AMD EPYC).", "r²SCAN single point (22 atoms, 324 k-points, spin-polarised): 1.9 min on 16 vCPUs (AMD EPYC).", "Together these used 1.8 vCPU-hours."]}}